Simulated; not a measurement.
{"formula": "Ni2IBr3", "space_group": "P-3m1", "property": "altermagnetism and spin splitting", "method": {"name": "r²SCAN+U+rVV10 (U = 2.4 eV on Ni)", "program": "dft", "known_error": "Its classing of a given order agreed with a second analysis for all 137 antiferromagnets in our tests, so it is as sure as the calculated order and structure."}, "notes": ["These values belong to the calculated collinear order, which may well not be the real one, and another order would have others.", "The values leave out spin–orbit coupling.", "The remaining notes are on the crystal's structure and ground state.", "In our tests on five chlorides and bromides, the gap in r²SCAN with a U was up to 1.5 eV too narrow.", "With spin–orbit coupling a gap in r²SCAN+U+rVV10 is usually too narrow, so it needn't be nearer the real one than the gap without.", "r²SCAN+U+rVV10 can choose the wrong magnetic order, or give one to a crystal that really has none."], "caution": "The crystal's structure or ground state is in some doubt; see the notes after the results.", "structure": {"cell": {"a": 7.465, "c": 6.326}, "sites": [["Ni", "1a", 0, 0, 0], ["Ni", "3e", 0.5, 0, 0], ["I", "2d", "1/3", "2/3", 0.2598], ["Br", "6i", 0.1667, 0.8333, 0.7786]], "relaxed_in": "r²SCAN+U+rVV10 (U = 2.4 eV on Ni)", "starting_structure": "a calculated one from the Alexandria database"}, "values": {"is_altermagnet": false, "largest_spin_moment_within_a_sphere_μB": 1.63}, "ground_state": {"method": "r²SCAN+U+rVV10", "program": "dft", "energy_above_hull_meV_per_atom": 10, "magnetic_order": "antiferromagnetic"}, "notes_on_the_results": {"notes": ["In the calculated order, spins are parallel out to 3.73 Å, and opposed in all of the Ni1–Ni1 pairs at 6.33 Å and in all of the Ni2–Ni2 pairs at 6.33 Å. An element's sites are numbered as they come in the structure. The real crystal's pattern can be another.", "It isn't an altermagnet, since a translation takes one spin's atoms to the other's, which makes the two spins' bands the same at every k-point. None of the orders that were searched is one.", "The remaining notes are on the crystal's structure and ground state.", "The ground state's band edges weren't searched for again with spin–orbit coupling, so its gap with that may be too wide."]}}